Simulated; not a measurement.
{"material": "A free film of polar orthorhombic (Pca2₁) HfO2 with (101) faces, 8 layers of cations thick, at its crystal's own lattice, with 3 × (NH3 taken up) on each face of the cell", "series": ["A free film of polar orthorhombic (Pca2₁) HfO2 with (101) faces, 8 layers of cations thick, at its crystal's own lattice, with both faces ended alike. What changes is the ending.", "A free film of HfO2 with faces that come from the fluorite cube's {110}, 8 layers of cations thick, at its crystal's own lattice, with 3 × (NH3 taken up) on each face of the cell. What changes is the phase and its face.", "A free film of polar orthorhombic (Pca2₁) HfO2 with (101) faces, 8 layers of cations thick, at its crystal's own lattice, with n × (NH3 taken up) on each face of the cell. What changes is the number n.", "A free film of a compound in the phase polar orthorhombic (Pca2₁) with (101) faces, 8 layers of cations thick, at its crystal's own lattice, with 3 × (NH3 taken up) on each face of the cell. What changes is the compound."], "method": "Plane-wave PAW DFT in VASP 6.6.1, with static nuclei and a 600 eV cutoff, on a neutral periodic film of Hf16O32H18N6 with 14 Å of vacuum and a dipole correction. It was cut from the crystal's r²SCAN+rVV10 structure (indexed on a cell of 5.225, 5.015 and 5.038 Å at 90.0°, 90.0° and 90.0°), with a face of 5.015 × 7.258 Å at 90.0°. Energies are on a 2×1 k-mesh that is shifted off Γ. Levels are on a 2×2 one with Γ, which can miss a band's edge, and so are HSE06's energies, as differences from r²SCAN+rVV10's. One-shot HSE06 is HSE06's energy and levels on r²SCAN+rVV10's orbitals, without self-consistency. There is no vibrational energy, substrate or electrode. The learned potential PET-MAD, with an electrostatic term of ours, relaxed 1796 arrangements of a face on 1 cut of the crystal, with the inside held, and then 48 whole films. It also relaxed 8 starts made from the forms that like films take at another thickness or strain, in a smaller cell or in a like compound. With steps from PET-MAD, r²SCAN+rVV10 relaxed 7 structures, and this is the lowest that keeps the phase. The others ended +0.01, +0.09, +0.09, +0.15, -0.39 and -1.14 eV from it. No larger cell was searched, and no other phase unless this film or a like one fell into it. Every atom was free, with no symmetry. The other functionals' values are single points on that structure and on its crystal's. By our own marks, a film keeps its phase if at most a twentieth of its middle layers' bonds break, as few are new, and as vectors they lie within 0.35 Å of the crystal's on average. A bond that moves by over 1.2 Å counts as broken.", "known_errors": ["r²SCAN+rVV10's adsorption energies of water, with no vibrations, against 10 heats measured on oxides' powders: 39% off on average (our mark is 25%), and 10 are too large in size; the changes between them are 59% off (mark 50%), and 26 of 33 go the right way. This missed our marks.", "r²SCAN+rVV10's adsorption energies of water and ammonia, with no vibrations, against 6 from thermal desorption off single faces of TiO2 and MgO: 24% off on average (our mark is 25%), and 5 are too large in size; the changes between them are 40% off (mark 50%), and 6 of 6 go the right way. This met our marks.", "r²SCAN+rVV10's surface energies with water, against 7 measured on powders: 62% off on average (our mark is 25%), and 0 are too large in size; the changes between them are 92% off (mark 50%), and 13 of 17 go the right way. This missed our marks.", "The crystals' ionisation energies in HSE06, one-shot or self-consistent, against 9 from photoemission on oxides and GaN: 7% off on average (our mark is 10%), and 3 are too large in size; the changes between them are 71% off (mark 50%), and 24 of 27 go the right way. This missed our marks.", "A search with twice the effort, from another seed, found a lower form, by over 0.02 J/m², in 3 of 34 films with an ending or moved ions that keep their phase. The largest gain was 0.09 J/m², or 8% of their mean surface energy.", "The records give the forms so found, but a film with no such start may have missed as much.", "With hydrogen on the faces, the levels depend on which of several nearly tied arrangements is lowest. In 33 of our first 94 watered films with several forms, those within 0.1 eV of each other differed by over 0.5 eV in the vacuum's step, and by up to 1.9 eV, or 30% of an ionisation energy.", "In PBEsol, Quantum ESPRESSO's energies for each area differ from VASP's by 1.1% on average, in 82 of our bare films.", "On average over the 348 of our bare HfO2 films that had both, one-shot HSE06 differs from self-consistent HSE06 by 0.3% in the energy for each area, +0.05 eV (+0.6%) in the ionisation energy and +0.13 eV (+2.5%) in the gap.", "Another code, our DFT code, with its own PAW files, puts the polar, antipolar and tetragonal crystals' r²SCAN+rVV10 energies over the monoclinic's within 2.1 meV per cation of VASP's, and within 3.5%."], "doubts": ["Some of these results are doubtful; see the notes after them."], "thickness_at_the_crystal's_density_nm": 1.45, "r²SCAN+rVV10_phase": "Of the 81 bonds that its middle has as cut, it has broken 0, and it has made 1 new. As vectors they lie 0.19 Å from the crystal's. The coordination there is 6.6. So it keeps its phase. It is only metastable, as another film that was found lies 1.14 eV a cell (71 meV per cation) lower in r²SCAN+rVV10, at the same lattice. Of the 81 bonds that that one's middle has as cut, it has broken 17, and it has made 8 new. As vectors they lie 0.72 Å from the crystal's. The coordination there is 6.8. So it has left its phase, as it was cut. Of the compound's crystals that we calculated, each turned and strained to fit, the nearest to its middle is polar orthorhombic (Pca2₁), with the atoms a root-mean-square 0.06 Å off, and the next is rhombohedral (R3), at 0.28 Å. So it may be the same phase turned or shifted.", "energies": {"about": "The film's energy over that of its crystal and the gases, for the area of its two faces, so it's their mean. The cell takes up 6 NH3, as free molecules at 0 K.", "excess_energy_J_per_m2": {"r²SCAN+rVV10": 0.763, "r²SCAN": 0.695, "PBEsol": 0.595, "LDA": 0.404, "one-shot HSE06": 0.706, "spread_as_percent_of_the_main_value": 47}, "the_compound's_usual_phase": "monoclinic (P2₁/c)", "the_film's_energy_over_that_phase's_crystal_and_the_gases_meV_per_cation": {"r²SCAN+rVV10": 261.5, "r²SCAN": 259.0, "PBEsol": 229.0, "LDA": 163.2, "one-shot HSE06": 272.5}, "its_own_crystal's_part_of_that_meV_per_cation": {"r²SCAN+rVV10": 44.8, "r²SCAN": 61.7, "PBEsol": 60.0, "LDA": 48.6, "one-shot HSE06": 71.9}, "coverage": "8.24 × (NH3 taken up) per nm²", "energy_of_the_change_from_the_bare_film_eV": {"for": "each (NH3 taken up)", "r²SCAN+rVV10": -1.217, "r²SCAN": -1.063, "PBEsol": -1.041, "LDA": -1.365, "one-shot HSE06": -0.927, "methods_agree_on_the_sign": "yes"}}, "r²SCAN+rVV10_stress": {"about": "The film's stress beyond its crystal's, as the mean of its two faces. It's positive where a face would shrink, and x is along the cell's first axis.", "excess_stress_N_per_m": {"xx": -2.68, "yy": 0.43, "xy": -0.41}}, "r²SCAN+rVV10_polarisation": {"the_crystal's_bound_charge_by_formal_charges": "0.91 e on each face of the cell (40 μC/cm²), positive on the bottom", "cations'_mean_shift_against_the_anions_along_x_y_and_the_normal_A": {"in_the_crystal": [0.0, -0.199, -0.207], "in_the_film's_middle": [-0.002, -0.157, -0.069]}, "about_that_shift": "The film's is the crystal's, plus the mean change in each middle cation's offset from the centre of the 8 anions that are its nearest in the unstrained crystal.", "that_shift_in_the_middle_along_the_crystal's_as_percent_of_it": 55}, "levels_eV": {"the_top's_vacuum_over_the_bottom's": {"r²SCAN+rVV10": 2.51, "r²SCAN": 2.51, "PBEsol": 2.29, "LDA": 2.29}, "about_the_edges": "Against the vacuum beside each face. The film's own edges are its last filled and first empty levels, wherever in the film they lie. The crystal's edges are those of the bulk, placed by the mean potential at the middle layers' cations, so they leave out surface states and confinement.", "the_film's_own_edges": {"r²SCAN+rVV10": {"top": {"ionisation_energy": 5.19, "electron_affinity": 3.43}, "bottom": {"ionisation_energy": 2.69, "electron_affinity": 0.93}, "gap": 1.76}, "one-shot HSE06": {"top": {"ionisation_energy": 5.86, "electron_affinity": 3.37}, "bottom": {"ionisation_energy": 3.36, "electron_affinity": 0.87}, "gap": 2.5}}, "the_crystal's_edges": {"r²SCAN+rVV10": {"top": {"ionisation_energy": 6.69, "electron_affinity": 1.78}, "bottom": {"ionisation_energy": 4.19, "electron_affinity": -0.72}, "gap": 4.91}, "one-shot HSE06": {"top": {"ionisation_energy": 7.44, "electron_affinity": 1.29}, "bottom": {"ionisation_energy": 4.94, "electron_affinity": -1.21}, "gap": 6.15}}, "change_in_the_crystal's_ionisation_energy_from_the_bare_film_as_the_faces'_mean": {"r²SCAN+rVV10": -1.34, "one-shot HSE06": -1.34, "methods_agree_on_the_sign": "yes"}}, "r²SCAN+rVV10_structure": {"about": "Coordinations are Hoppe's effective ones, with their weighted bond lengths. An anion's charge is Bader's, with its hydrogens'. A face's anions are those down to 1.2 Å under its outer layer of cations.", "space_group_within_0.05_A": "P1", "its_cut_leaves_two_like_faces": false, "the_crystal": {"coordination": 6.8, "bond_A": 2.131, "bader_charge_e": 2.66, "anions": ["4 O on 3 cations at 2.10 Å, -1.32 e", "4 O on 4 cations at 2.17 Å, -1.34 e"]}, "layers_of_cations_from_the_top": {"coordination": [5.9, 6.4, 6.5, 6.5, 6.6, 6.7, 6.7, 6.3], "bond_A": [2.116, 2.116, 2.121, 2.12, 2.119, 2.125, 2.119, 2.111], "bader_charge_e": [2.62, 2.66, 2.66, 2.66, 2.66, 2.66, 2.66, 2.61]}, "spacings_between_them_A": [1.71, 1.905, 1.843, 1.842, 1.804, 1.922, 1.519], "their_changes_from_the_crystal's_percent": [-5.7, 5.0, 1.6, 1.6, -0.5, 6.0, -16.2], "each_face's_anions_and_any_foreign_ones_inside": {"top": ["1 NH2 on 1 cation at 2.09 Å, -0.62 e", "1 NH3 on 0 cations, +0.01 e", "1 NH3 on 1 cation at 2.30 Å, +0.06 e", "1 O on 2 cations at 1.98 Å, -1.26 e", "3 O on 3 cations at 2.10 Å, -1.31 e", "1 OH on 2 cations at 2.19 Å, -0.70 e"], "bottom": ["1 NH2 on 1 cation at 2.13 Å, -0.65 e", "1 NH3 on 0 cations, +0.01 e", "1 NH3 on 1 cation at 2.35 Å, +0.05 e", "3 O on 3 cations at 2.11 Å, -1.31 e", "1 OH on 2 cations at 2.16 Å, -0.72 e"]}, "cell_A": [[5.015, 0.0, 0.0], [0.0, 7.258, 0.0], [0.0, 0.0, 34.6]], "fractional_positions": {"H": "0.3154 0.0654 0.7971; 0.4510 0.1533 0.7579; 0.1747 0.0323 0.7551; 0.8926 0.2138 0.7491; 0.4827 0.8159 0.7425; 0.5560 0.5912 0.7386; 0.8654 0.4249 0.7338; 0.3151 0.6743 0.7130; 0.1279 0.9595 0.6929; 0.9447 0.2959 0.2751; 0.5757 0.2884 0.2430; 0.9445 0.9854 0.2415; 0.2866 0.7326 0.2354; 0.0226 0.5987 0.2349; 0.1450 0.1532 0.2286; 0.3202 0.5087 0.2246; 0.7557 0.3405 0.2052; 0.5433 0.1729 0.2029", "N": "0.3535 0.0409 0.7688; 0.7960 0.2950 0.7299; 0.5005 0.7063 0.7238; 0.0989 0.0656 0.2503; 0.2200 0.6032 0.2414; 0.5700 0.3019 0.2136", "O": "0.9349 0.9571 0.6950; 0.0627 0.5940 0.6696; 0.5694 0.4684 0.6669; 0.4774 0.9953 0.6662; 0.0602 0.2217 0.6397; 0.4598 0.7294 0.6168; 0.9359 0.8473 0.6153; 0.5221 0.2486 0.6114; 0.9542 0.4876 0.5850; 0.5402 0.9843 0.5641; 0.0652 0.1010 0.5613; 0.4889 0.5148 0.5579; 0.0629 0.7482 0.5304; 0.4776 0.2460 0.5118; 0.9515 0.3603 0.5078; 0.5360 0.7736 0.5056; 0.9570 0.0076 0.4759; 0.5387 0.5052 0.4586; 0.0628 0.6181 0.4540; 0.4767 0.0332 0.4540; 0.0618 0.2715 0.4234; 0.4734 0.7682 0.4063; 0.5456 0.2863 0.4011; 0.9523 0.8720 0.4008; 0.0006 0.5232 0.3616; 0.5376 0.0253 0.3540; 0.5028 0.5409 0.3533; 0.0517 0.1291 0.3487; 0.0180 0.7977 0.3127; 0.4381 0.2843 0.3021; 0.5055 0.7835 0.3001; 0.9133 0.4000 0.2925", "Hf": "0.7350 0.2114 0.6727; 0.7264 0.7379 0.6661; 0.2582 0.4755 0.6267; 0.2790 0.0033 0.6133; 0.7477 0.7325 0.5683; 0.7374 0.2691 0.5616; 0.2709 0.9942 0.5152; 0.2772 0.5261 0.5083; 0.7459 0.2525 0.4622; 0.7399 0.7857 0.4548; 0.2782 0.5091 0.4095; 0.2708 0.0441 0.4032; 0.7387 0.7730 0.3548; 0.7263 0.2934 0.3468; 0.2439 0.5584 0.3085; 0.2753 0.0171 0.3053"}}, "notes_on_the_results": {"doubts": ["By formal charges, the crystal's polarisation and any moved ions leave over 11 μC/cm² on each face. So its energy and stress include those of the field and the changed polarisation throughout it, and aren't its faces' own.", "Any faces with which it leaves its phase are passed over, so its faces needn't be those that it has at other thicknesses.", "The bare film that its change counts from is only metastable, 0.27 J/m² over one that has left the phase, in r²SCAN+rVV10.", "No barrier towards the lower film was calculated, so this one may only rest on a shoulder on the way there.", "Some of its molecules are on no cation, and can turn at little cost, so its levels and the vacuum's step are those of just one of many nearly tied arrangements."]}, "run_times": ["a crystal's r²SCAN+rVV10 relaxation in VASP, with steps from PET-MAD, 6 runs (12 atoms): 264 to 519 s each on 8 vCPUs (AMD EPYC).", "a search of the faces with the learned potential PET-MAD, 5 runs (48 to 72 atoms): 256 to 2,381 s each on 16 vCPUs (AMD EPYC, Intel Xeon).", "a film's r²SCAN+rVV10 relaxation in VASP, with steps from PET-MAD, 13 runs (48 to 72 atoms): 421 to 2,234 s each on 16 vCPUs (AMD EPYC, Intel Xeon).", "relaxations with the learned potential PET-MAD, 7 runs (48 to 72 atoms): 58 to 128 s each on 8 vCPUs (AMD EPYC, Intel Xeon).", "a film's single points in VASP, in r²SCAN+rVV10, r²SCAN, PBEsol and the LDA, with Bader's charges by critic2, 2 runs (48 to 72 atoms): 699 to 1,748 s each on 16 vCPUs (AMD EPYC, Intel Xeon).", "a film's one-shot HSE06 single point in VASP, after one in r²SCAN+rVV10, 2 runs (48 to 72 atoms): 461 to 1,391 s each on 16 vCPUs (AMD EPYC, Intel Xeon).", "a crystal's single points in VASP, in r²SCAN+rVV10, r²SCAN, PBEsol and the LDA, with Bader's charges by critic2, 2 runs (12 atoms): 183 to 257 s each on 8 vCPUs (AMD EPYC).", "a crystal's one-shot HSE06 single point in VASP, after one in r²SCAN+rVV10, 3 runs (12 atoms): 124 to 227 s each on 8 vCPUs (AMD EPYC).", "a crystal's r²SCAN+rVV10 relaxation in VASP, with steps from PET-MAD, 3 runs (12 to 24 atoms): 415 to 482 s each on 16 vCPUs (AMD EPYC).", "a crystal's single points in VASP, in r²SCAN+rVV10, r²SCAN, PBEsol and the LDA, with Bader's charges by critic2 (12 atoms): 176 s on 16 vCPUs (AMD EPYC).", "a film's HSE06 single point in VASP, after one in r²SCAN+rVV10 (48 atoms): 3,034 s on 32 vCPUs (Intel Xeon).", "a crystal's HSE06 single point in VASP, after one in r²SCAN+rVV10 (12 atoms): 751 s on 32 vCPUs (AMD EPYC).", "a molecule's r²SCAN+rVV10 relaxation in VASP, and its single points in the other functionals (4 atoms): 344 s on 16 vCPUs (Intel Xeon)."]}